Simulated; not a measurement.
{"material": "Co(0001) on HfSiO₄(100) (zircon structure)", "family": "metal films on oxides and halides", "design": {"metal": "Co(0001)", "substrate": "HfSiO4(100)"}, "interface": "Co(0001) on HfSiO₄(100) (zircon structure)", "metal_structure": "hcp", "model": "A clean film on a clean face, at 0 K. It is strained to a common cell with at least six of its atoms to a layer, and never to a smaller one or a multiple of that, even where the two lattices match, so it usually meets the face at many different sites. The work of adhesion is the work to part them, or twice the metal's surface energy if that is less. The contact angle follows from it by the Young–Dupré equation.", "method": "r²SCAN+rVV10 with PAW at 450 eV, in the DFT code. The learned potential PET-MAD searched for the face's reconstruction and the film's placing, and DFT relaxed the lowest that it found, with the ceramic's lower half held and the film's outer layers rigid. There is no dipole correction. Each material's crystal and surface energy, and an insulator's band edges, were calculated once beforehand, and aren't among this design's timed runs.", "check_against_measurements": {"summary": "The work of adhesion was compared with published wetting, mostly read at second hand (Harding 1970, Ogino 1973, Li 1992, Gladkikh 2015, and others). Nearly all is of liquid drops, whose works were divided by 0.78, the median ratio of the liquids' measured tensions to the calculated surface energies. On 46 pairs, changes were 0.73 J/m² off, against 0.84 for predicting none, but changes of substrate alone were no better than predicting none, and Fe, Co and Ni on silica came out about 1 J/m² too low. So the least change is supported only for a change of metal. A single contact angle, fitted to all pairs, does better, at 0.60. Pairs that reacted in the laboratory were left out, though some are allowed here, such as Ti on MgO. The angle was not scored, and the height and the barrier are unchecked. Three pairs that were found later, on Y₂O₃ and BaTiO₃, were missed by 0.4 to 0.6 J/m², and leave those figures nearly as they are. Only 16 of the listed crystals were compared, so the rest are unchecked, as are films of Sb, Bi and compounds.", "properties": {"work of adhesion": {"bar": "missed, with an error in a change of 0.73 J/m² where at most 0.45 was allowed, and 73% of signs right where 80% were needed", "least_change_taken_as_resolved": "0.8 J/m²"}}, "failed": {"a work of adhesion's change between two substrates": "an error in a change of 0.68 J/m², against a bar of 0.45 and 0.60 for predicting no change"}}, "warnings": ["The pair was screened for reactions by a potential with no spin, which can miss this metal's."], "work_of_adhesion_J_per_m2": 1.01, "work_to_part_J_per_m2": 1.01, "work_to_part_before_sides_relax_J_per_m2": 1.39, "work_to_part_by_PET_MAD_J_per_m2": 0.91, "given_back_as_sides_relax_J_per_m2": {"film": 0.05, "ceramic": 0.33}, "contact_angle_degrees": 127, "metal_surface_energy_J_per_m2": 2.55, "ceramic_surface_energy_mean_of_both_faces_J_per_m2": 1.37, "first_layer_above_highest_ceramic_atom_angstrom": 1.84, "first_layer_to_nearest_ceramic_atom": {"Co–O": {"least_angstrom": 1.96, "mean_angstrom": 2.6, "film_atoms": 15, "film_atoms_near_the_least": 6, "near_means_within_angstrom": 0.35}, "Co–Hf": {"least_angstrom": 3.07, "mean_angstrom": 3.55, "film_atoms": 15, "film_atoms_near_the_least": 6, "near_means_within_angstrom": 0.35}, "Co–Si": {"least_angstrom": 3.09, "mean_angstrom": 3.56, "film_atoms": 15, "film_atoms_near_the_least": 6, "near_means_within_angstrom": 0.35}}, "in_the_top_angstrom_of_a_cell_of_the_bare_face": "2 O", "area_angstrom2": 78.3, "film_principal_strains": [0.0255, -0.032], "angle_as_laid_between_film_shortest_in_plane_bond_and_face_shortest_repeat_degrees": 0.0, "k_mesh": [3, 3, 1], "electron_barrier_with_HSE06_edges_eV": 2.69, "ceramic_HSE06_gap_on_its_mesh_eV": 7.3, "barrier_range_over_the_middle_atoms_eV": 0.47, "barrier_definition": "The bulk's HSE06 conduction edge, lined up on the electrostatic potential at the slab's middle atoms, less the slab's r²SCAN+rVV10 Fermi level. The range is the span of those atoms' line-ups. That span is between single sites of a thin, relaxed slab, and isn't the mean's error. In 173 test designs the innermost atoms alone moved the mean by at most about 0.25 eV.", "bulk_HSE06_and_r2SCAN_edges_seconds_on_16_CPUs": 36, "structure_relaxed_by_PET_MAD": {"cell_angstrom": [[5.964, 6.567, 0.0], [-5.964, 6.567, 0.0], [0.0, 0.0, 27.527]], "elements": ["O", "O", "O", "O", "Hf", "Hf", "Si", "Si", "O", "O", "O", "O", "Hf", "Hf", "Si", "Si", "O", "O", "O", "O", "O", "O", "O", "O", "O", "O", "O", "O", "Hf", "Hf", "Si", "Si", "O", "O", "O", "O", "Hf", "Hf", "Si", "Si", "O", "O", "O", "O", "O", "O", "O", "O", "O", "O", "O", "O", "Hf", "Hf", "O", "O", "Si", "Si", "O", "O", "Hf", "Hf", "Si", "Si", "O", "O", "O", "O", "O", "O", "O", "O", "Co", "Co", "Co", "Co", "Co", "Co", "Co", "Co", "Co", "Co", "Co", "Co", "Co", "Co", "Co", "Co", "Co", "Co", "Co", "Co", "Co", "Co", "Co", "Co", "Co", "Co", "Co", "Co", "Co", "Co", "Co", "Co", "Co", "Co", "Co", "Co", "Co", "Co", "Co", "Co", "Co", "Co", "Co", "Co", "Co", "Co", "Co", "Co", "Co", "Co", "Co", "Co", "Co", "Co", "Co", "Co", "Co", "Co", "Co", "Co"], "positions_angstrom": [[-3.484, 8.208, 5.5], [2.48, 8.208, 5.5], [3.483, 4.925, 5.5], [-2.481, 4.925, 5.5], [-0.808, 11.491, 6.723], [-0.808, 4.925, 6.723], [-2.275, 8.208, 6.557], [3.689, 8.208, 6.557], [-1.126, 9.391, 6.553], [-1.126, 2.825, 6.553], [-1.126, 7.025, 6.553], [4.838, 7.025, 6.553], [0.808, 1.642, 6.723], [0.808, 8.208, 6.723], [2.274, 4.925, 6.557], [-3.69, 4.925, 6.557], [1.126, 6.108, 6.553], [-4.838, 6.108, 6.553], [1.126, 3.742, 6.553], [1.126, 10.308, 6.553], [-3.259, 8.208, 7.901], [2.705, 8.208, 7.901], [3.259, 4.925, 7.901], [-2.705, 4.925, 7.901], [-0.346, 11.492, 8.747], [-0.346, 4.925, 8.747], [0.346, 1.642, 8.747], [0.346, 8.208, 8.747], [-3.728, 8.208, 9.956], [2.237, 8.208, 9.956], [0.746, 4.925, 9.956], [0.746, 11.492, 9.956], [1.82, 6.139, 9.956], [-4.144, 6.139, 9.956], [1.82, 3.711, 9.956], [1.82, 10.277, 9.956], [3.728, 4.925, 9.956], [-2.236, 4.925, 9.956], [-0.745, 8.208, 9.956], [-0.745, 1.642, 9.956], [-1.82, 9.423, 9.956], [-1.82, 2.856, 9.956], [-1.82, 6.994, 9.956], [4.144, 6.994, 9.956], [-0.322, 11.493, 11.192], [-0.311, 4.928, 11.199], [0.316, 1.643, 11.198], [0.314, 8.207, 11.201], [-3.325, 8.2, 12.062], [2.637, 8.213, 12.062], [3.325, 4.925, 12.068], [-2.653, 4.929, 11.997], [-0.741, 11.488, 13.254], [-0.743, 4.926, 13.262], [-1.168, 9.418, 13.261], [-1.155, 2.848, 13.246], [-2.246, 8.204, 13.265], [3.724, 8.213, 13.257], [-1.156, 7.005, 13.26], [4.795, 6.995, 13.253], [0.728, 1.645, 13.257], [0.731, 8.206, 13.261], [2.236, 4.922, 13.27], [-3.738, 4.925, 13.191], [1.166, 6.141, 13.252], [-4.816, 6.134, 13.219], [1.16, 3.71, 13.246], [1.149, 10.281, 13.212], [-3.339, 8.231, 14.485], [2.646, 8.208, 14.487], [3.31, 4.908, 14.494], [-2.602, 4.924, 14.334], [-0.263, 13.756, 16.144], [0.887, 15.919, 16.215], [2.128, 18.112, 16.19], [0.879, 11.512, 16.169], [2.116, 13.74, 16.135], [3.307, 15.807, 16.194], [-1.449, 11.57, 16.069], [2.091, 9.288, 16.131], [3.319, 11.523, 16.18], [4.56, 13.675, 16.224], [-0.266, 9.31, 16.139], [-2.672, 13.792, 16.186], [4.567, 9.368, 16.214], [5.732, 11.514, 16.195], [6.844, 13.716, 16.226], [-0.286, 12.257, 18.024], [0.922, 14.455, 18.06], [2.132, 16.684, 18.098], [0.929, 10.096, 18.028], [2.109, 12.303, 18.045], [3.31, 14.477, 18.109], [4.485, 16.685, 18.037], [2.112, 7.924, 18.116], [3.294, 10.102, 18.081], [4.504, 12.274, 18.094], [5.69, 14.492, 18.082], [-2.649, 12.328, 18.083], [-1.464, 14.475, 18.083], [-0.269, 16.66, 18.099], [6.907, 12.268, 18.082], [-0.27, 13.726, 20.024], [0.923, 15.915, 20.024], [2.116, 18.104, 20.024], [0.923, 11.538, 20.024], [2.116, 13.726, 20.024], [3.309, 15.915, 20.024], [-1.462, 11.538, 20.024], [2.116, 9.349, 20.024], [3.309, 11.538, 20.024], [4.502, 13.726, 20.024], [-0.27, 9.349, 20.024], [-2.655, 13.726, 20.024], [4.502, 9.349, 20.024], [5.694, 11.538, 20.024], [6.887, 13.726, 20.024], [-0.27, 12.267, 22.027], [0.923, 14.456, 22.027], [2.116, 16.645, 22.027], [0.923, 10.078, 22.027], [2.116, 12.267, 22.027], [3.309, 14.456, 22.027], [4.502, 16.645, 22.027], [2.116, 7.89, 22.027], [3.309, 10.078, 22.027], [4.502, 12.267, 22.027], [5.694, 14.456, 22.027], [-2.655, 12.267, 22.027], [-1.463, 14.456, 22.027], [-0.27, 16.645, 22.027], [6.887, 12.267, 22.027]]}, "structure_relaxed_by_DFT": {"cell_angstrom": [[5.964, 6.567, 0.0], [-5.964, 6.567, 0.0], [0.0, 0.0, 27.527]], "elements": ["O", "O", "O", "O", "Hf", "Hf", "Si", "Si", "O", "O", "O", "O", "Hf", "Hf", "Si", "Si", "O", "O", "O", "O", "O", "O", "O", "O", "O", "O", "O", "O", "Hf", "Hf", "Si", "Si", "O", "O", "O", "O", "Hf", "Hf", "Si", "Si", "O", "O", "O", "O", "O", "O", "O", "O", "O", "O", "O", "O", "Hf", "Hf", "O", "O", "Si", "Si", "O", "O", "Hf", "Hf", "Si", "Si", "O", "O", "O", "O", "O", "O", "O", "O", "Co", "Co", "Co", "Co", "Co", "Co", "Co", "Co", "Co", "Co", "Co", "Co", "Co", "Co", "Co", "Co", "Co", "Co", "Co", "Co", "Co", "Co", "Co", "Co", "Co", "Co", "Co", "Co", "Co", "Co", "Co", "Co", "Co", "Co", "Co", "Co", "Co", "Co", "Co", "Co", "Co", "Co", "Co", "Co", "Co", "Co", "Co", "Co", "Co", "Co", "Co", "Co", "Co", "Co", "Co", "Co", "Co", "Co", "Co", "Co"], "positions_angstrom": [[-3.484, 8.208, 5.5], [2.48, 8.208, 5.5], [3.483, 4.925, 5.5], [-2.481, 4.925, 5.5], [-0.808, 11.491, 6.723], [-0.808, 4.925, 6.723], [-2.275, 8.208, 6.557], [3.689, 8.208, 6.557], [-1.126, 9.391, 6.553], [-1.126, 2.825, 6.553], [-1.126, 7.025, 6.553], [4.838, 7.025, 6.553], [0.808, 1.642, 6.723], [0.808, 8.208, 6.723], [2.274, 4.925, 6.557], [-3.69, 4.925, 6.557], [1.126, 6.108, 6.553], [-4.838, 6.108, 6.553], [1.126, 3.742, 6.553], [1.126, 10.308, 6.553], [-3.259, 8.208, 7.901], [2.705, 8.208, 7.901], [3.259, 4.925, 7.901], [-2.705, 4.925, 7.901], [-0.346, 11.492, 8.747], [-0.346, 4.925, 8.747], [0.346, 1.642, 8.747], [0.346, 8.208, 8.747], [-3.728, 8.208, 9.956], [2.237, 8.208, 9.956], [0.746, 4.925, 9.956], [0.746, 11.492, 9.956], [1.82, 6.139, 9.956], [-4.144, 6.139, 9.956], [1.82, 3.711, 9.956], [1.82, 10.277, 9.956], [3.728, 4.925, 9.956], [-2.236, 4.925, 9.956], [-0.745, 8.208, 9.956], [-0.745, 1.642, 9.956], [-1.82, 9.423, 9.956], [-1.82, 2.856, 9.956], [-1.82, 6.994, 9.956], [4.144, 6.994, 9.956], [-0.336, 11.487, 11.171], [-0.325, 4.92, 11.179], [0.328, 1.635, 11.176], [0.327, 8.206, 11.177], [-3.315, 8.193, 12.026], [2.649, 8.194, 12.027], [3.311, 4.914, 12.024], [-2.665, 4.912, 11.975], [-0.763, 11.473, 13.24], [-0.758, 4.901, 13.257], [-1.169, 9.395, 13.247], [-1.151, 2.824, 13.229], [-2.249, 8.178, 13.252], [3.718, 8.193, 13.249], [-1.154, 6.979, 13.234], [4.806, 6.982, 13.249], [0.745, 1.62, 13.237], [0.738, 8.193, 13.237], [2.234, 4.912, 13.243], [-3.736, 4.902, 13.192], [1.152, 6.125, 13.236], [-4.822, 6.113, 13.199], [1.162, 3.691, 13.226], [1.135, 10.265, 13.197], [-3.363, 8.148, 14.442], [2.599, 8.182, 14.438], [3.335, 4.939, 14.436], [-2.603, 4.88, 14.332], [-0.394, 13.493, 16.273], [0.747, 15.7, 16.333], [1.99, 17.851, 16.318], [0.768, 11.282, 16.308], [1.957, 13.515, 16.208], [3.154, 15.63, 16.285], [-1.57, 11.258, 16.191], [1.981, 9.084, 16.226], [3.192, 11.322, 16.277], [4.411, 13.456, 16.355], [-0.39, 9.081, 16.272], [-2.787, 13.546, 16.2], [4.401, 9.132, 16.369], [5.614, 11.284, 16.32], [6.719, 13.433, 16.318], [-0.415, 12.058, 18.215], [0.79, 14.246, 18.225], [1.99, 16.448, 18.237], [0.792, 9.865, 18.215], [1.981, 12.082, 18.211], [3.166, 14.256, 18.214], [4.358, 16.454, 18.208], [1.985, 7.697, 18.193], [3.152, 9.896, 18.222], [4.361, 12.052, 18.246], [5.56, 14.267, 18.252], [-2.776, 12.085, 18.207], [-1.605, 14.244, 18.225], [-0.411, 16.439, 18.275], [6.761, 12.072, 18.261], [-0.407, 13.43, 20.282], [0.786, 15.619, 20.282], [1.979, 17.808, 20.282], [0.786, 11.241, 20.282], [1.979, 13.43, 20.282], [3.172, 15.619, 20.282], [-1.6, 11.241, 20.282], [1.979, 9.052, 20.282], [3.172, 11.241, 20.282], [4.365, 13.43, 20.282], [-0.407, 9.052, 20.282], [-2.792, 13.43, 20.282], [4.365, 9.052, 20.282], [5.557, 11.241, 20.282], [6.75, 13.43, 20.282], [-0.407, 11.971, 22.286], [0.786, 14.16, 22.286], [1.979, 16.348, 22.286], [0.786, 9.782, 22.286], [1.979, 11.971, 22.286], [3.172, 14.16, 22.286], [4.365, 16.348, 22.286], [1.979, 7.593, 22.286], [3.172, 9.782, 22.286], [4.365, 11.971, 22.286], [5.557, 14.16, 22.286], [-2.792, 11.971, 22.286], [-1.6, 14.16, 22.286], [-0.407, 16.348, 22.286], [6.75, 11.971, 22.286]]}, "run_times": ["search of a film's placings with PET-MAD (132 atoms): 159 s on 16 vCPUs (AMD EPYC).", "r²SCAN+rVV10 relaxation of a slab (132 atoms): 1,576 s on 60 vCPUs (AMD EPYC).", "r²SCAN+rVV10 relaxation of a slab, 4 runs (60 to 72 atoms): 72 to 825 s each on 16 vCPUs (AMD EPYC, Intel Xeon).", "r²SCAN+rVV10 levels of a slab (132 atoms): 107 s on 60 vCPUs (Intel Xeon)."]}